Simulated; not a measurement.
{"series": "recombinative desorption, as the site changes (reaction: Cl* + H* → HCl(g); crystal: GaSb; face: (110); cover of the other sites: none)", "what_changes": "the site", "about": "These values are gathered from the members' own records, and the series may have further members that aren't given here. A pair of members is compared in the methods that have both. The methods disagree on it if two put it in opposite orders, each by more than any stated margin, and it's otherwise too close to tell if one is within that margin. Signs are counted likewise. A percentage is null where the mean size is within the margin. Agreement between methods doesn't show that they're right.", "quantities": [{"quantity": "the barrier from the lowest earlier minimum on the surface to the saddle, in eV", "methods_and_checks": ["Plane-wave PAW DFT on slabs in the DFT code, with no zero-point terms. A learned potential proposed the structures, r²SCAN+rVV10 converged them, and any other method is a single point on those. This sort of step missed our check against measurements. Against 6 measured barriers to the desorption of H₂ from Si, Ge and diamond, and of HCl and HBr from Ge, with zero-point terms added and the lowest of our mechanisms for each, r²SCAN+rVV10 was off by 0.33 eV on average (15% of their mean size), and too high in 4. On the same structures the error was 0.34 eV (15%) in HSE06-D3(BJ), 0.43 eV (19%) in rev-vdW-DF2, 0.49 eV (21%) in RPBE. Of 8 differences over 0.3 eV between those cases, r²SCAN+rVV10 had the right sign in 8, and was off by 0.63 eV (39%) on average. Most of the references rest on desorption peaks with an assumed prefactor, and are uncertain by about 15%. The largest misses, on diamond, are each for one mechanism. RPBE has no dispersion term, so can put a state that dispersion binds, as it does a large adsorbed molecule, far too high. The methods' agreement is therefore also counted without it."], "members": [{"member": "at two bonded surface atoms (Ga–Cl and Sb–H)", "r²SCAN+rVV10": 1.28, "HSE06-D3(BJ)": 1.37, "rev-vdW-DF2": 1.12, "RPBE": 1.12, "ωB97M-V": 1.6}, {"member": "at two top atoms that face each other across a trough (Ga–Cl and Sb–H)", "r²SCAN+rVV10": 0.5, "HSE06-D3(BJ)": 0.54, "rev-vdW-DF2": 0.43, "RPBE": 0.47, "ωB97M-V": 0.75}], "agreement": {"margin": 0.03, "all methods but RPBE": {"on_each_member's_sign": {"agree": 2, "disagree": 0}, "on_each_pair's_order": {"agree": 1, "disagree": 0}}, "all methods": {"on_each_member's_sign": {"agree": 2, "disagree": 0}, "on_each_pair's_order": {"agree": 1, "disagree": 0}}, "HSE06-D3(BJ) against r²SCAN+rVV10": {"on_each_member's_sign": {"agree": 2, "disagree": 0}, "on_each_pair's_order": {"agree": 1, "disagree": 0}, "mean_difference": 0.065, "mean_absolute_difference_as_percent_of_the_mean_size": 7.3, "mean_absolute_difference_in_changes_between_members_as_percent_of_their_mean_size": 6.4}, "rev-vdW-DF2 against r²SCAN+rVV10": {"on_each_member's_sign": {"agree": 2, "disagree": 0}, "on_each_pair's_order": {"agree": 1, "disagree": 0}, "mean_difference": -0.115, "mean_absolute_difference_as_percent_of_the_mean_size": 12.9, "mean_absolute_difference_in_changes_between_members_as_percent_of_their_mean_size": 11.5}, "ωB97M-V against r²SCAN+rVV10": {"on_each_member's_sign": {"agree": 2, "disagree": 0}, "on_each_pair's_order": {"agree": 1, "disagree": 0}, "mean_difference": 0.285, "mean_absolute_difference_as_percent_of_the_mean_size": 32.0, "mean_absolute_difference_in_changes_between_members_as_percent_of_their_mean_size": 9.0}, "RPBE against r²SCAN+rVV10": {"on_each_member's_sign": {"agree": 2, "disagree": 0}, "on_each_pair's_order": {"agree": 1, "disagree": 0}, "mean_difference": -0.095, "mean_absolute_difference_as_percent_of_the_mean_size": 10.7, "mean_absolute_difference_in_changes_between_members_as_percent_of_their_mean_size": 16.7}}}, {"quantity": "the largest rise on the whole way from the reactants to the products, any desorption included, in eV", "methods_and_checks": ["Plane-wave PAW DFT on slabs in the DFT code, with no zero-point terms. A learned potential proposed the structures, r²SCAN+rVV10 converged them, and any other method is a single point on those. This sort of step missed our check against measurements. Against 6 measured barriers to the desorption of H₂ from Si, Ge and diamond, and of HCl and HBr from Ge, with zero-point terms added and the lowest of our mechanisms for each, r²SCAN+rVV10 was off by 0.33 eV on average (15% of their mean size), and too high in 4. On the same structures the error was 0.34 eV (15%) in HSE06-D3(BJ), 0.43 eV (19%) in rev-vdW-DF2, 0.49 eV (21%) in RPBE. Of 8 differences over 0.3 eV between those cases, r²SCAN+rVV10 had the right sign in 8, and was off by 0.63 eV (39%) on average. Most of the references rest on desorption peaks with an assumed prefactor, and are uncertain by about 15%. The largest misses, on diamond, are each for one mechanism. RPBE has no dispersion term, so can put a state that dispersion binds, as it does a large adsorbed molecule, far too high. The methods' agreement is therefore also counted without it."], "members": [{"member": "at two bonded surface atoms (Ga–Cl and Sb–H)", "r²SCAN+rVV10": 1.28, "HSE06-D3(BJ)": 1.37, "rev-vdW-DF2": 1.12, "RPBE": 1.12, "ωB97M-V": 1.6}, {"member": "at two top atoms that face each other across a trough (Ga–Cl and Sb–H)", "r²SCAN+rVV10": 0.91, "HSE06-D3(BJ)": 0.94, "rev-vdW-DF2": 0.78, "RPBE": 0.47, "ωB97M-V": 0.9}], "agreement": {"margin": 0.03, "all methods but RPBE": {"on_each_member's_sign": {"agree": 2, "disagree": 0}, "on_each_pair's_order": {"agree": 1, "disagree": 0}}, "all methods": {"on_each_member's_sign": {"agree": 2, "disagree": 0}, "on_each_pair's_order": {"agree": 1, "disagree": 0}}, "HSE06-D3(BJ) against r²SCAN+rVV10": {"on_each_member's_sign": {"agree": 2, "disagree": 0}, "on_each_pair's_order": {"agree": 1, "disagree": 0}, "mean_difference": 0.06, "mean_absolute_difference_as_percent_of_the_mean_size": 5.5, "mean_absolute_difference_in_changes_between_members_as_percent_of_their_mean_size": 16.2}, "rev-vdW-DF2 against r²SCAN+rVV10": {"on_each_member's_sign": {"agree": 2, "disagree": 0}, "on_each_pair's_order": {"agree": 1, "disagree": 0}, "mean_difference": -0.145, "mean_absolute_difference_as_percent_of_the_mean_size": 13.2, "mean_absolute_difference_in_changes_between_members_as_percent_of_their_mean_size": 8.1}, "ωB97M-V against r²SCAN+rVV10": {"on_each_member's_sign": {"agree": 2, "disagree": 0}, "on_each_pair's_order": {"agree": 1, "disagree": 0}, "mean_difference": 0.155, "mean_absolute_difference_as_percent_of_the_mean_size": 15.1, "mean_absolute_difference_in_changes_between_members_as_percent_of_their_mean_size": 89.2}, "RPBE against r²SCAN+rVV10": {"on_each_member's_sign": {"agree": 2, "disagree": 0}, "on_each_pair's_order": {"agree": 1, "disagree": 0}, "mean_difference": -0.3, "mean_absolute_difference_as_percent_of_the_mean_size": 27.4, "mean_absolute_difference_in_changes_between_members_as_percent_of_their_mean_size": 75.7}}}, {"quantity": "the reaction energy, in eV", "methods_and_checks": ["Plane-wave PAW DFT on slabs in the DFT code, with no zero-point terms. A learned potential proposed the structures, r²SCAN+rVV10 converged them, and any other method is a single point on those. This sort of step missed our check against measurements. Against 6 measured barriers to the desorption of H₂ from Si, Ge and diamond, and of HCl and HBr from Ge, with zero-point terms added and the lowest of our mechanisms for each, r²SCAN+rVV10 was off by 0.33 eV on average (15% of their mean size), and too high in 4. On the same structures the error was 0.34 eV (15%) in HSE06-D3(BJ), 0.43 eV (19%) in rev-vdW-DF2, 0.49 eV (21%) in RPBE. Of 8 differences over 0.3 eV between those cases, r²SCAN+rVV10 had the right sign in 8, and was off by 0.63 eV (39%) on average. Most of the references rest on desorption peaks with an assumed prefactor, and are uncertain by about 15%. The largest misses, on diamond, are each for one mechanism. RPBE has no dispersion term, so can put a state that dispersion binds, as it does a large adsorbed molecule, far too high. The methods' agreement is therefore also counted without it."], "members": [{"member": "at two bonded surface atoms (Ga–Cl and Sb–H)", "r²SCAN+rVV10": 1.14, "HSE06-D3(BJ)": 1.19, "rev-vdW-DF2": 0.96, "RPBE": 0.59, "ωB97M-V": 1.18}, {"member": "at two top atoms that face each other across a trough (Ga–Cl and Sb–H)", "r²SCAN+rVV10": 0.91, "HSE06-D3(BJ)": 0.94, "rev-vdW-DF2": 0.78, "RPBE": 0.4, "ωB97M-V": 0.9}], "agreement": {"margin": 0.03, "all methods but RPBE": {"on_each_member's_sign": {"agree": 2, "disagree": 0}, "on_each_pair's_order": {"agree": 1, "disagree": 0}}, "all methods": {"on_each_member's_sign": {"agree": 2, "disagree": 0}, "on_each_pair's_order": {"agree": 1, "disagree": 0}}, "HSE06-D3(BJ) against r²SCAN+rVV10": {"on_each_member's_sign": {"agree": 2, "disagree": 0}, "on_each_pair's_order": {"agree": 1, "disagree": 0}, "mean_difference": 0.04, "mean_absolute_difference_as_percent_of_the_mean_size": 3.9, "mean_absolute_difference_in_changes_between_members_as_percent_of_their_mean_size": 8.7}, "rev-vdW-DF2 against r²SCAN+rVV10": {"on_each_member's_sign": {"agree": 2, "disagree": 0}, "on_each_pair's_order": {"agree": 1, "disagree": 0}, "mean_difference": -0.155, "mean_absolute_difference_as_percent_of_the_mean_size": 15.1, "mean_absolute_difference_in_changes_between_members_as_percent_of_their_mean_size": 21.7}, "ωB97M-V against r²SCAN+rVV10": {"on_each_member's_sign": {"agree": 2, "disagree": 0}, "on_each_pair's_order": {"agree": 1, "disagree": 0}, "mean_difference": 0.015, "mean_absolute_difference_as_percent_of_the_mean_size": 2.4, "mean_absolute_difference_in_changes_between_members_as_percent_of_their_mean_size": 21.7}, "RPBE against r²SCAN+rVV10": {"on_each_member's_sign": {"agree": 2, "disagree": 0}, "on_each_pair's_order": {"agree": 1, "disagree": 0}, "mean_difference": -0.53, "mean_absolute_difference_as_percent_of_the_mean_size": 51.7, "mean_absolute_difference_in_changes_between_members_as_percent_of_their_mean_size": 17.4}}}]}